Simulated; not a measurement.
{"formula": "MgH2", "space_group": "Pbcn", "property": "relaxed structure and formation energy", "method": {"name": "r²SCAN", "program": "dft", "known_error": "On compounds other than oxides and halides in our tests, it missed measured formation enthalpies by 0.06 eV per atom and volumes by 1.6% on average. Its competing phases and elements may have used any of our builds. Put on one zero, their energies agreed within 0.13 meV per atom in nine of ten, but about one magnetic run in fifty ended in another state."}, "notes": ["DFT took every step of the relaxation. No distortion of lower symmetry was looked for, except any that an order of spins or orbitals brings, so the crystal may be unstable against one.", "The hull is built from a list of measured and predicted phases of these elements, in the same method. Most of those were relaxed by a learned potential and then loosely by DFT, which in a few left the potential's cell as it was.", "The formation energy leaves out zero-point energy, which matters with so much hydrogen.", "The formation energy is relative to hcp Mg and H₂ molecules.", "The list of phases keeps few compounds that are far from stable, so others may well be bound, and the lowest mixture would then be lower.", "The gap in r²SCAN is typically 20 to 30% too narrow, by our tests."], "caution": "Some of these results are doubtful; see the notes after them.", "structure": {"cell": {"a": 4.475, "b": 5.403, "c": 4.904}, "sites": [["Mg", "4c", 0, 0.1658, 0.25], ["H", "8d", 0.228, 0.11, 0.5804]], "relaxed_in": "r²SCAN", "before_relaxation": {"source": "a calculated one from the Materials Project", "space_group": "Pca2_1", "cell": {"a": 4.864, "b": 4.646, "c": 4.739}, "sites": [["Mg", "4a", 0.0296, 0.2361, 0], ["H", "4a", 0.1202, 0.4064, 0.3873], ["H", "4a", 0.2428, 0.946, 0.2196]]}}, "values": {"formation_energy_eV_per_atom": -0.263, "energy_above_hull_meV_per_atom": 0, "cohesive_energy_eV_per_atom": 2.39, "band_gap_eV": 4.29, "gap_is_direct": false, "least_direct_gap_eV": 4.43, "density_g_per_cm3": 1.47, "volume_Å3_per_atom": 9.88, "magnetic_order": "none", "dimensions_of_bonding": 3, "is_polar": false, "nearest_neighbours_Å": {"Mg–H": 1.91}, "neighbours": {"Mg": "6 H (2 at 1.91, 2 at 1.94 and 2 at 1.99 Å) [MgH₆ octahedron, angles 79 to 101°]", "H": "3 Mg (1 at 1.91, 1 at 1.94 and 1 at 1.99 Å)"}, "shortest_distances_of_other_pairs_Å": {"Mg–Mg": 3.04}, "lowest_mixture_of_other_formulas": [{"formula": "H2", "share_of_atoms": 0.667}, {"formula": "Mg", "share_of_atoms": 0.333}], "energy_above_that_mixture_meV_per_atom": -263}, "measured": ["The measured bulk modulus is 44 ± 2 GPa, at room temperature (quoted by Yartys et al., arXiv:2005.03410, 2020).", "Measured on MgH2 (P42/mnm): cohesive energy 2.274 eV per atom (298 K).", "Measured on MgH2 (P42/mnm): cohesive energy 2.27 eV per atom.", "Measured on MgH2 (P42/mnm): cohesive energy 658.3 kJ/mol, or 2.274 eV per atom (enthalpy of atomisation at 298 K).", "Measured on MgH2 (tetragonal, P42/mnm): density 1.45 g/cm³ (298 K).", "Measured on MgH2 (P42/mnm): density 1.45 g/cm³.", "Measured on MgH2 (TiO2 type, P42/mnm): formation enthalpy -17.79 kcal/mol.", "Measured on MgH2 (rutile-type, P42/mnm): formation enthalpy -75 kJ/mol, or -0.259 eV/atom (from dissociation enthalpy, standard pressure).", "Measured on MgH2 (P42/mnm): volume 10.27 Å³/atom (diffraction)."], "notes_on_the_results": {"notes": ["The crystal's relaxation began in space group Pca2_1 with 12 atoms in the primitive cell, and ended within 0.03 Å of the higher symmetry of space group Pbcn.", "Through its 6 H, Mg shares edges with 2 Mg, and corners with 8 Mg (Mg–H–Mg 127 to 128°).", "Started from a learned potential's guess instead, DFT relaxes the crystal into another form, which isn't clearly lower.", "Another structure of this formula, a measured one (COD 4124639) in space group P4_2/mnm, lies 2 meV per atom below the crystal, which counts as a tie, and its volume is about 2% larger.", "The relaxed crystal is itself among the listed phases, one from the Materials Project, and the Materials Project or the COD lists a sample in that entry's space group, which needn't be the relaxed crystal's.", "No moments survive from a start with parallel spins.", "The band gap is indirect, from Γ to a point near k = (0.35, 0, 0). The least direct gap lies at Γ. Here k is in the reciprocal axes of the conventional cell."]}, "run_times": {"relaxation_and_ground_state": ["r²SCAN single point, 3 runs (12 atoms): from 8 s (96 k-points, spin-polarised) to 9 s (300 k-points) on 4 vCPUs (AMD EPYC), summing to 26 s.", "r²SCAN relaxation, 5 runs (12 atoms): from 6 s (54 k-points, 2 steps) to 11 s (96 k-points, 6 steps) on 4 vCPUs (AMD EPYC), summing to 48 s.", "r²SCAN relaxation (12 atoms, 320 k-points, 2 steps): 5 s on 16 vCPUs (AMD EPYC).", "r²SCAN single point with band energies, 4 runs (12 atoms, 96 k-points): from 5 s (bands at 8 k-points) to 8 s (bands at 113 k-points) on 4 vCPUs (AMD EPYC), summing to 25 s.", "Together these used 7.9 vCPU-minutes."]}}